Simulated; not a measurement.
{"formula": "InGaO3", "space_group": "P6_3/mmc", "property": "relaxed structure and ground state", "method": {"name": "vdW-DF3-opt2", "program": "VASP 6.6.1", "in_general": "The crystal is relaxed with density functional theory in VASP, a plane-wave PAW code, using vdW-DF3-opt2, a nonlocal van der Waals functional, with spin. DFT starts from a learned potential's guess (PET-MAD or PET-OMat) where that lies near the starting structure, and from the starting structure too where the guess goes far. A few collinear magnetic orders are tried wherever a moment survives, and the relaxation keeps the starting symmetry unless such an order lowers it. All this is at 0 K, for perfectly ordered crystals, without zero-point energy, spin–orbit coupling or a Hubbard U. VASP gives the energies, forces and stresses, and our own optimiser moves the atoms and the cell, with the stress corrected for the finite cutoff."}, "structure": {"cell": {"a": 3.342, "c": 12.128}, "sites": [["In", "2a", 0, 0, 0], ["Ga", "2c", "1/3", "2/3", 0.25], ["O", "2b", 0, 0, 0.25], ["O", "4f", "1/3", "2/3", 0.0872]], "relaxed_in": "vdW-DF3-opt2", "starting_structure": "a measured one from the Crystallography Open Database", "before_relaxation": {"space_group": "P6_3/mmc", "cell": {"a": 3.31, "c": 12.039}, "sites": [["In", "2a", 0, 0, 0], ["Ga", "2c", "1/3", "2/3", 0.25], ["O", "2b", 0, 0, 0.25], ["O", "4f", "1/3", "2/3", 0.0861]]}}, "values": {"volume_Å3_per_atom": 11.73, "density_g_per_cm3": 6.58, "formation_energy_eV_per_atom": -1.872, "band_gap_eV": 1.44, "least_direct_gap_eV": 1.67, "magnetic_order": "none"}, "measured": ["Measured at an unlisted temperature: a = 3.310 Å and c = 12.039 Å (Shannon and Prewitt, Journal of Inorganic and Nuclear Chemistry 30, 1389, 1968; COD 4031807). The relaxed volume is 2.7% larger. In the measured cell, the relaxed fractional coordinates put every atom within 0.02 Å of its measured place."], "notes_on_the_results": {"notes": ["Relaxed InGaO₃: space group P6_3/mmc, 10 atoms in the primitive cell, 11.73 Å³ per atom, 6.58 g/cm³", "Neighbours: In has 6 O at 2.20 Å [InO₆ octahedron, angles 81 to 99°]. Ga has 5 O (3 at 1.93 and 2 at 1.97 Å) [GaO₅ trigonal bipyramid]. O1 has 3 Ga at 1.93 Å. O2 has 1 Ga at 1.97 Å and 3 In at 2.20 Å. The shortest In–In distance is 3.34 Å, Ga–Ga 3.34 Å and In–Ga 3.59 Å.", "Formation energy: −1.872 eV per atom, from tetragonal In (space group I4/mmm), α-Ga (space group Cmce) and O₂ molecules.", "Magnetism: no moments survive from a start with parallel spins.", "Band gap (vdW-DF3-opt2): 1.44 eV, indirect, from a point near k = (0.25, 0, 0) to Γ. The least direct gap is 1.67 eV, at Γ. Here k is in the reciprocal axes of the conventional cell."]}, "run_times": {"this_calculation": ["VASP, vdW-DF3-opt2 single point, 2 runs (10 atoms): 45 s (72 k-points, spin-polarised, light settings) and 55 s (243 k-points) on 16 vCPUs.", "The learned potential PET-OMat, finite-difference Hessian to precondition DFT's relaxation (10 atoms): 7 s on 4 vCPUs (Intel Xeon).", "VASP, vdW-DF3-opt2 relaxation (10 atoms, 72 k-points, 3 steps): 89 s on 16 vCPUs (AMD EPYC).", "VASP, vdW-DF3-opt2 single point with band energies (10 atoms, 98 k-points, bands at 71 k-points): 89 s on 16 vCPUs (Intel Xeon).", "Together these used 75 vCPU-minutes."]}}